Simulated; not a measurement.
{"formula": "MgSn(BO3)2", "space_group": "R-3", "property": "vacancy", "of": {"defect": "B vacancy", "charge": 0}, "method": {"name": "r²SCAN supercell, relaxed in a fixed cell", "program": "our DFT code", "known_error": "In 25 pure metals the vacancy's energy was 0.3 eV from the measured one on average and up to 1.1 eV off, and five vacancies other than O's in compounds with a gap were 0.2 to 1.1 eV too low; no alloy or metallic compound was checked, and of magnetic compounds only two oxides, whose O vacancies were 0.3 and 0.9 eV too high."}, "notes": ["It is in a supercell of 130 atoms that repeats every 11.0 Å.", "In the compound the chemical potential of B is at most its element's, and wherever it is lower, the vacancy costs less by as much.", "Only the neutral defect was calculated, though in a crystal with a gap a charged one may cost less.", "The values leave out spin–orbit coupling.", "The remaining notes are on the crystal's structure and ground state.", "The gap in r²SCAN is typically 20 to 30% too narrow, by our tests."], "caution": "Some of these results are doubtful; see the notes after them.", "values": {"formation_energy_with_its_atom_put_in_its_element_eV": 10.31, "the_same_with_no_atom_moved_eV": 11.29, "element_as": "α-rhombohedral B (space group R-3m)", "change_of_net_moment_muB": 1.0}, "structure": {"cell": {"a": 4.715, "c": 14.937}, "sites": [["Mg", "3a", 0, 0, 0], ["Sn", "3b", 0, 0, 0.5], ["B", "6c", 0, 0, 0.248], ["O", "18f", 0.0024, 0.2932, 0.2485]], "relaxed_in": "r²SCAN", "starting_structure": "a calculated one from the Materials Project"}, "ground_state": {"method": "r²SCAN", "program": "our DFT code", "energy_above_hull_meV_per_atom": 0, "magnetic_order": "none"}, "repeats": [{"of": "a vacancy", "report": ["Vacancy of B, by VASP in r²SCAN, with the atoms where our DFT code left them: 10.29 eV, against α-rhombohedral B (space group R-3m). It has a moment of 1.00 μB.", "It ran on the relaxation's k-points, where it gave 10.29 eV, and takes the first calculation's correction for finer ones. Its own bands weren't checked for crowding by electrons or holes.", "The repeat keeps the first calculation's atoms and supercell, so it doesn't show whether a lower form was missed, or test the supercell's size."]}], "notes_on_the_results": {"notes": ["Relaxing moves the nearest atoms: 3 O by between 0.63 Å inwards and 0.21 Å outwards. The distances that shorten by 0.4 Å or more, to under 3.6 Å, are 1 O–O from 2.38 to 1.44 Å, 1 Mg–O from 3.30 to 2.86 Å, 1 O–Sn from 4.15 to 3.21 Å, 1 B–O from 3.90 to 3.39 Å, 1 O–O from 3.92 to 3.28 Å and 1 O–O from 3.96 to 3.55 Å.", "The crystal's gap in r²SCAN is 4.68 eV, and the vacancy leaves 5.0 electrons in it, about 0.7 eV above the valence band (from 0.4 to 1.0 eV in this cell), and 1.0 empty states in it, about 2.3 eV above the valence band.", "Many real oxides, nitrides and halides trap a hole on one or two anions beside a cation's vacancy, and a functional without exact exchange tends to spread it. So such a vacancy's empty levels may lie much deeper in the gap, and nothing here shows that it is a shallow acceptor.", "A learned potential (PET-OMat) gave DFT its first guess. It also pushed the atoms around this vacancy to look for other minima, and the lowest that it reached in that way led DFT to the form that counts. Such a search can miss a still lower one. Two further starting structures for DFT had a new bond between two of the vacancy's anions, or one anion moved into the empty site. Those gave no clearly lower form. Also relaxed: the same site from its first guess, 0.79 eV higher (its largest move is O's 0.15 Å)."]}, "run_times": {"this_property": ["The learned potential PET-OMat, relaxations of a supercell with a vacancy (129 atoms, 1 defect position): 2.0 min on 16 vCPUs (AMD EPYC).", "Our DFT code, r²SCAN relaxation in a fixed cell, 9 runs (2×2×2 k-mesh): from 28 s (129 atoms, 6 steps) to 3.0 min (129 atoms, spin-polarised, 8 steps) on 16 vCPUs (AMD EPYC), summing to 13 min.", "Our DFT code, r²SCAN single point, 10 runs (129 atoms, spin-polarised): from 52 s (2×2×2 k-mesh) to 4.3 min (3×3×3 k-mesh) on 16 vCPUs (AMD EPYC), summing to 16 min.", "Our DFT code, r²SCAN single point, 2 runs (10 atoms): 10 s (104 k-points) and 24 s (351 k-points) on 4 vCPUs (AMD EPYC).", "Together these used 8.2 vCPU-hours.", "Its runs, timed or not, include those on the perfect crystal, but not any shared ones behind its element's energy."]}}